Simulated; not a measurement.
{"formula": "Rb4GeSiTe6", "space_group": "P1", "property": "orbital make-up of the electronic states", "method": {"name": "r²SCAN+rVV10, with Löwdin's projections of the states", "program": "our DFT code", "known_error": "In our tests on 61 crystals, our DFT code and VASP agreed within 0.05 eV on a centre and 1 point on a share nine times in ten, but another choice of orbitals often changes a share by 10 to 60% of itself, and typically moves a centre by 0.1 eV, or by 0.3 for an early metal's d and 0.7 for a metal's p."}, "notes": ["Our DFT code projects the states on free atoms' orbitals, made orthogonal by Löwdin's method, and our own script averages over energy, so counts and shares are approximate.", "A shell's centre is the mean energy of the middle 80% of its filled states, over all its element's atoms, and its marks are the means around their 10% and 90% points. Its count includes its share of the bonds, so a formally empty shell has one too.", "Energies are from the valence-band top, and states are counted down to −17 eV. A shell may have gaps between its marks, so its centre is a mean and needn't be a level. Weight in a distant band can pull a mark far out, and the centre too.", "The shares of the highest filled and the lowest empty state are means over any states that are degenerate with them. Those within 0.3 eV can differ, since a flatter band nearby can outweigh that state.", "The rest of the states lies in shells that aren't named, such as most elements' outer s, or in no orbital, as between the atoms. Most metals' empty p shells aren't projected on, so their neighbours' counts and shares take in part of that weight.", "These states are calculated without spin–orbit coupling, which would split Rb 4p and Te 5p.", "The remaining notes are on the crystal's structure and ground state.", "Without spin–orbit coupling, a narrow gap in r²SCAN+rVV10 of a compound of Sb, Te, Hg or Tl can be too wide as well as too narrow."], "structure": {"cell": {"a": 7.463, "b": 7.998, "c": 9.471, "alpha": 73.16, "beta": 71.96, "gamma": 66.48}, "sites": [["Rb", "1a", 0, 0, 0], ["Rb", "1a", 0.2583, 0.3425, 0.1993], ["Rb", "1a", 0.4581, 0.7371, 0.4377], ["Rb", "1a", 0.7192, 0.073, 0.637], ["Ge", "1a", 0.7229, 0.594, 0.0037], ["Si", "1a", 0.9961, 0.4814, 0.6349], ["Te", "1a", 0.0852, 0.5791, 0.8378], ["Te", "1a", 0.2017, 0.1602, 0.6025], ["Te", "1a", 0.513, 0.9251, 0.0337], ["Te", "1a", 0.6425, 0.4915, 0.7906], ["Te", "1a", 0.7377, 0.3424, 0.2393], ["Te", "1a", 0.982, 0.7247, 0.4038]], "relaxed_in": "r²SCAN+rVV10", "starting_structure": "a calculated one from the Open Quantum Materials Database"}, "values": {"filled_shells": {"Rb 4p": {"electrons_per_atom": 6.0, "centre_eV": -10.8, "lower_mark_eV": -11.0, "upper_mark_eV": -10.5}, "Ge 4s": {"electrons_per_atom": 1.4, "centre_eV": -9.05, "lower_mark_eV": -12.3, "upper_mark_eV": -6.6}, "Ge 4p": {"electrons_per_atom": 2.5, "centre_eV": null, "lower_mark_eV": null, "upper_mark_eV": -2.1}, "Si 3p": {"electrons_per_atom": 2.5, "centre_eV": null, "lower_mark_eV": null, "upper_mark_eV": -2.2}, "Te 5s": {"electrons_per_atom": 1.8, "centre_eV": -10.02, "lower_mark_eV": -11.8, "upper_mark_eV": -5.9}, "Te 5p": {"electrons_per_atom": 4.7, "centre_eV": -1.35, "lower_mark_eV": -4.2, "upper_mark_eV": -0.2}}, "shares_within_0.3_eV_of_the_valence_band_top_percent": {"Te 5p": 97, "the rest": 3}, "shares_within_0.3_eV_of_the_conduction_band_bottom_percent": {"Te 5p": 56, "Ge 4s": 19, "Si 3p": 4, "Ge 4p": 4, "Te 5s": 1, "the rest": 16}, "shares_of_the_highest_filled_state_percent": {"Te 5p": 98, "the rest": 2}, "shares_of_the_lowest_empty_state_percent": {"Te 5p": 49, "Ge 4s": 17, "Ge 4p": 6, "Si 3p": 5, "Te 5s": 1, "the rest": 22}}, "ground_state": {"method": "r²SCAN+rVV10", "program": "our DFT code", "energy_above_hull_meV_per_atom": 19, "magnetic_order": "none"}, "notes_on_the_results": {"notes": ["Part of Ge 4p lies far down, among the s bands, which pull its lower mark down to −10.5 eV, and can pull its centre too, which comes out at −4.27 eV, so neither is given as a value.", "Part of Si 3p lies far down, among the s bands, which pull its lower mark down to −10.5 eV, and can pull its centre too, which comes out at −4.48 eV, so neither is given as a value.", "The highest energy at which Rb 4p holds most of the states is −10.50 eV, with no empty range between that and the next filled states."]}, "run_times": {"this_property": ["Our DFT code, r²SCAN+rVV10 single point with density of states (12 atoms, 48 k-points, 504-point k-mesh for the density of states): 5.5 min on 16 vCPUs (Intel Xeon)."]}}